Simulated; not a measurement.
{"formula": "LiO2", "space_group": "Pbca", "property": "magnetic ground state among collinear orders", "method": {"name": "r²SCAN", "program": "dft", "known_error": "On insulators without a U in our tests, it told rightly whether a magnet has a net moment or is an antiferromagnet in 124 of 135, missed measured ordered moments by 0.4 μB on average, and gave an order to 9 of 22 that really have none. Its competing phases and elements may have used one too. Put on one zero, their energies agreed within 0.13 meV per atom in nine of ten, but about one magnetic run in fifty ended in another state."}, "notes": ["The moments are spins alone, and a site's is that within a sphere whose radius is about 0.4 of its atom's shortest bond.", "Where the moments lie on non-metals, the gap in r²SCAN can be far narrower than a hybrid functional's."], "caution": "Some of these results are doubtful; see the notes after them.", "values": {"magnetic_order": "antiferromagnetic", "kind_of_order_is_decided_in_this_method": false, "net_moment_μB_per_formula_unit": 0.0, "site_moments_μB": {"O": [0.3, -0.3]}, "list_of_orders_from_another_structure_or_filling": [{"order": "spins opposed in 1/3 of the O–O pairs at 2.91 Å and 1/3 at 4.18 Å", "energy_meV_per_magnetic_atom": -18.3}, {"order": "spins opposed in 2/3 of the O–O pairs at 2.91 Å and 1/3 at 4.18 Å", "energy_meV_per_magnetic_atom": -17.8}, {"order": "the ground state's order (spins opposed in 2/3 of the O–O pairs at 2.91 Å and none at 4.18 Å)", "energy_meV_per_magnetic_atom": -17.7}, {"order": "spins opposed in half of the O–O pairs at 2.91 Å and none at 4.18 Å", "energy_meV_per_magnetic_atom": -6.0}, {"order": "parallel spins", "energy_meV_per_magnetic_atom": 0}]}, "structure": {"cell": {"a": 4.797, "b": 4.857, "c": 4.929}, "sites": [["Li", "4a", 0, 0, 0], ["O", "8c", 0.0882, 0.0932, 0.451]], "relaxed_in": "r²SCAN", "starting_structure": "a guess, made by putting other elements into another crystal's structure, and relaxing or resizing it with learned potentials"}, "ground_state": {"method": "r²SCAN", "program": "dft", "energy_above_hull_meV_per_atom": 79}, "notes_on_the_results": {"notes": ["By their coarse meshes of k-points, the list's energies can be several meV off.", "The runs in the list of orders had another structure, spin state or filling of the orbitals than the ground state, so their energies don't measure the coupling of its spins.", "The crystal's relaxation began in space group Pa-3 with 12 atoms in the primitive cell, and didn't keep that symmetry.", "Another structure of this formula, one from the Materials Project in space group Pnnm, lies 39 meV per atom below the crystal.", "The magnetic order is undecided, since the lowest states are too close to rank with confidence. One of them has a net moment of 1.0 μB per formula unit, and the values are for another. Spins are parallel out to 2.88 Å, and opposed in all of the O–O pairs at 2.90 Å and in all at 3.05 Å. The spins form alternating (001) layers, 2.5 Å apart.", "This is the lowest state found from seven collinear starts. The list's distances and energies, per O, are from rougher runs with fewer k-points, on the structure to which parallel spins first relaxed. With the two compared states relaxed and with the full k-points, this state lies 0.2 meV per O below parallel spins. The order that is lowest in the list ends 0.7 meV per O above this one. The list leaves out further states, from −3.8 up. In the list, the states at −6.0 and 0 are metals.", "Parallel spins gain 42 meV per O by a distortion that changes the crystal's symmetry, to which an opposed order led, and the comparison allows for that."]}}